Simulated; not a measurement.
{"formula": "TiNiIrZn", "space_group": "I-4m2", "property": "core-level shift in X-ray photoemission", "of": {"line": "Zn 2p", "reference": "zinc, in space group 194"}, "method": {"name": "r²SCAN without spin–orbit coupling, with a core electron lifted to the Fermi level on one atom in a supercell of 32 atoms, and the valence electrons relaxed (ΔSCF). Our own script subtracts the reference crystal's result", "program": "VASP 6.6.1", "known_error": "In our tests on 43 lines of metals it missed the measured shifts by 0.3 eV on average, and Pd's and Pt's in intermetallics were about 0.6 too high."}, "notes": ["A positive shift is a higher binding energy than the reference's. The initial-state part is from the level's depth in the ground state, and the screening part is positive where the hole is screened less well than in the reference. Satellites, vibrations and surfaces are left out.", "The level's depth is from the crystal's own cell, and the screening part from two runs of the supercell with the same settings, with the hole and without. There the hole's atom is a species of its own, and the others may have softer PAW files.", "The reference was calculated at its measured structure."], "values": {"binding_energy_from_the_fermi_level_eV": 1021.14, "binding_energy_shift_eV": -0.66, "initial_state_part_eV": -0.58, "screening_part_eV": -0.08, "counted_from": "the Fermi level", "reference_counted_from": "the Fermi level"}, "structure": {"cell": {"a": 3.943, "c": 6.837}, "sites": [["Ti", "2a", 0, 0, 0], ["Ni", "2c", 0, 0.5, 0.25], ["Ir", "2d", 0, 0.5, 0.75], ["Zn", "2b", 0, 0, 0.5]], "relaxed_in": "r²SCAN", "starting_structure": "a calculated one from the Alexandria database"}, "ground_state": {"method": "r²SCAN", "program": "our DFT code", "energy_above_hull_meV_per_atom": 0, "magnetic_order": "none"}, "repeats": [{"of": "a core-hole calculation", "report": ["Binding energies of Zn 2p3/2 by our DFT code in r²SCAN, with a hole in the same supercell and on the same scale: Zn 1021.18 eV. Their zero is corrected by VASP's finer mesh of k-points, so this doesn't check where that lies. Less VASP's initial-state estimate, they leave a mean screening shift of −0.04 eV. Whether the crystal is treated as a metal is taken from VASP.", "The second screening shift is our DFT code's whole shift less VASP's initial-state estimate, so it includes any difference between the codes' ground-state levels."], "run_times": {"this_calculation": ["Our DFT code, r²SCAN ΔSCF core-level binding energy from a ground state and a core-hole run, 2 runs: 45 s (36 atoms, 4×4×4 k-mesh) and 1.7 min (32 atoms, 75 k-points) on 16 vCPUs."]}}], "run_times": {"this_property": ["Its runs, timed or not, include those on its reference."]}}